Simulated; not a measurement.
{"formula": "Ta2Fe", "space_group": "P-3m1", "property": "magnetic ordering temperature, exchange couplings and magnons", "method": {"name": "r²SCAN linear response, with a classical Monte Carlo", "program": "The DFT code and UppASD 6.0.2"}, "notes": ["The spins are turned slightly, with all the electrons free to relax, and the energy is mapped on E = −Σ J e·e over pairs of unit vectors, so a positive J favours parallel spins.", "The model leaves out anisotropy, which can hold a collinear order against a small gain.", "The Curie–Weiss temperature is much rougher than an ordering temperature, and can have the wrong sign where couplings compete.", "A coupling's neighbours are the number of such pairs that an atom of its first site has, on average.", "An element's sites are numbered as they come in the structure.", "The values leave out spin–orbit coupling.", "The remaining notes are on the crystal's structure and ground state.", "r²SCAN puts the magnetic metals Cr, Fe and Co too low in energy beside many of their compounds, so one that has been made can seem unstable, most of all where that element is among its competing phases.", "r²SCAN can give a metal moments that are too large, or that the real one lacks, and can choose the wrong order."], "caution": "Some of these results are doubtful; see the notes after them.", "structure": {"cell": {"a": 4.462, "c": 5.45}, "sites": [["Ta", "1a", 0, 0, 0], ["Ta", "1b", 0, 0, 0.5], ["Ta", "2d", "1/3", "2/3", 0.1779], ["Fe", "2d", "1/3", "2/3", 0.6713]], "relaxed_in": "r²SCAN", "starting_structure": "a guess, made by putting other elements into a known structure and scaling its cell"}, "values": {"neel_temperature_K": null, "mean_field_temperature_K": null, "curie_weiss_temperature_K": 521, "model_keeps_the_order": false, "magnon_bandwidth_meV": null, "mean_spins_with_what_they_induce_μB": {"Fe": 1.22}, "chief_couplings": [{"pair": "Fe–Fe", "distance_Å": 3.18, "neighbours": 3, "spins": "33% opposed", "J_meV": 32.3}, {"pair": "Fe–Fe", "distance_Å": 4.41, "neighbours": 2, "spins": "opposed", "J_meV": 2.2}, {"pair": "Fe–Fe", "distance_Å": 4.41, "neighbours": 1, "spins": "parallel", "J_meV": -0.1}, {"pair": "Fe–Fe", "distance_Å": 4.46, "neighbours": 6, "spins": "67% opposed", "J_meV": -4.4}, {"pair": "Fe–Fe", "distance_Å": 5.45, "neighbours": 2, "spins": "opposed", "J_meV": -3.9}, {"pair": "Fe–Fe", "distance_Å": 5.48, "neighbours": 3, "spins": "opposed", "J_meV": -1.8}, {"pair": "Fe–Fe", "distance_Å": 6.28, "neighbours": 1, "spins": "parallel", "J_meV": 21.4}, {"pair": "Fe–Fe", "distance_Å": 6.28, "neighbours": 2, "spins": "parallel", "J_meV": 14.8}]}, "ground_state": {"method": "r²SCAN", "program": "dft", "energy_above_hull_meV_per_atom": 144, "magnetic_order": "antiferromagnetic"}, "notes_on_the_results": {"notes": ["With all its spins parallel, the crystal lies 11 meV per spin above this order in r²SCAN, which is far more than in the model. So its spins don't follow the model, and none of these values can be relied on.", "In this calculation it is a metal. The moment on Ta1 (0.12 μB) counts as induced, and not as a spin. Induced moments are by Hirshfeld's partitioning.", "All of one atom's couplings add up to: Fe +105 meV. In such a sum each counts as positive where it favours this order. The model fades them out between 12 and 24 Å, and each sum is of the faded ones, though the chief couplings are given whole. Pairs that the crystal's symmetry relates have different couplings in this order, which no Heisenberg model on a rigid lattice would give. One cause may be that the order strains the cell, so that the pairs' lengths differ from those listed by up to 0.06 Å. The couplings are therefore averaged, and then add up to: Fe +108 meV. In the model, parallel spins lie 13 meV per spin below this order, with the structure held.", "Cooled in UppASD, the model ends in a spiral or canted state, 13 meV per spin below this order. That gain is 19.8% of the cooled state's energy. In that state the Fe–Fe pairs at 3.18 Å that are opposed in this order have a mean cosine of +0.99, and the Fe–Fe pairs at 4.46 Å that are opposed in this order have a mean cosine of +1.00. That is for the averaged couplings. With those that were calculated, a small turn lowers this order's energy markedly, so a canted state or another order may lie lower.", "In a classical Monte Carlo (UppASD) the cooled state orders at 374 K, against 523 K in mean field. Since that state isn't the collinear order that was calculated, neither of its temperatures is given as a value. Couplings from small turns may not hold so far from the calculated order, so they suggest only that turning some spins would lower it.", "The response is on a k-mesh of 576 points, with a smearing of 0.1 eV.", "A metal's distant couplings converge slowly. In our test on 142 metals of up to 16 atoms, by the force theorem, a k-mesh 1.5 times as fine, with the couplings faded out by 36 Å, changed the mean-field temperature by a median 1%. It changed those stiffnesses and magnon speeds that we would give as values by a median 3%, and one in ten by over 14%, and it reversed the order's stability against small turns in 9 of the metals.", "The remaining notes are on the crystal's structure and ground state.", "Another structure of this formula, one built by analogy with a form of Ta₂Ni, in space group I4/mcm, lies 83 meV per atom below the crystal.", "In its magnetic order, a distortion strains the crystal by up to 0.6% and shifts atoms by up to 0.02 Å, which is averaged out in the structure that is given."]}, "run_times": {"this_property": ["r²SCAN single point (12 atoms, 72 k-points, spin-polarised, light settings): 16 s on 4 vCPUs (Intel Xeon).", "r²SCAN single point with exchange couplings (12 atoms, 576 k-points, spin-polarised): 12 min on 16 vCPUs (Intel Xeon).", "UppASD, classical Heisenberg Monte Carlo temperature scan with the model's ground state (4 spins and 2,466 couplings per cell, supercells of some thousands of spins): 16 min on 4 vCPUs (Intel Xeon).", "Together these used 4.2 vCPU-hours."]}}